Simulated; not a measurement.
{"formula": "C10H8F2O2", "space_group": "P-1", "property": "effective masses", "method": {"name": "r²SCAN+rVV10 without spin–orbit coupling or phonons, as the bare bands' conductivity masses, averaged over each edge's carriers at 300 K", "program": "The DFT code and BoltzTraP2 26.3.1"}, "notes": ["A carrier's mass is the harmonic mean over directions.", "The distance to the next band is the least at one k-point, among the states within 0.1 eV of the edge.", "A density-of-states mass gives the effective density of states at 300 K, and can lie under the conductivity mass where a band isn't parabolic.", "Coordinates of k are in the reciprocal axes of the conventional cell.", "The remaining notes are on the crystal's structure and ground state.", "In a crystal of molecules, the gap in r²SCAN+rVV10 was typically 35 to 45% narrower than by G₀W₀ in our tests."], "structure": {"cell": {"a": 5.961, "b": 6.273, "c": 10.493, "alpha": 93.58, "beta": 101.73, "gamma": 92.96}, "sites": [["C", "2i", 0.0369, 0.4262, 0.287], ["C", "2i", 0.0241, 0.2336, 0.1802], ["C", "2i", 0.0595, 0.9227, 0.7254], ["C", "2i", 0.0427, 0.7325, 0.621], ["C", "2i", 0.0862, 0.7522, 0.9577], ["C", "2i", 0.2131, 0.2236, 0.4352], ["C", "2i", 0.1975, 0.0334, 0.3308], ["C", "2i", 0.2939, 0.3826, 0.3429], ["C", "2i", 0.2791, 0.1918, 0.2368], ["C", "2i", 0.4372, 0.6902, 0.0961], ["H", "2i", 0.0282, 0.4183, 0.7335], ["H", "2i", 0.2003, 0.0435, 0.7544], ["H", "2i", 0.2594, 0.8766, 0.3504], ["H", "2i", 0.4331, 0.5054, 0.3706], ["H", "2i", 0.4078, 0.1635, 0.1786], ["H", "2i", 0.3812, 0.53, 0.1165], ["H", "2i", 0.3832, 0.3032, 0.9109], ["H", "2i", 0.4072, 0.8061, 0.1713], ["O", "2i", 0.0111, 0.2522, 0.9512], ["O", "2i", 0.3132, 0.7384, 0.9697], ["F", "2i", 0.2034, 0.6933, 0.5482], ["F", "2i", 0.3073, 0.2146, 0.5645]], "relaxed_in": "r²SCAN+rVV10", "starting_structure": "a measured one from the Crystallography Open Database"}, "values": {"electron_mass_mₑ": 10, "electron_masses_by_direction_mₑ": {"at 4° from b": 4.7, "at 6° from c": 18, "at 4° from the normal to the bc plane": 48}, "electron_density_of_states_mass_mₑ": 10, "effective_density_of_conduction_states_at_300_K_per_cm3": 8.4e+20, "conduction_bottom_at": "near k = (0.21, 0.09, −0.41)", "distance_to_the_next_conduction_band_eV": 0.31, "hole_mass_mₑ": 13, "hole_masses_by_direction_mₑ": {"at 5° from [1−11]": 6.3, "at 19° from [110]": 23, "at 19° from [011]": 35}, "hole_density_of_states_mass_mₑ": 11, "effective_density_of_valence_states_at_300_K_per_cm3": 9.1e+20, "valence_top_at": "zone-boundary point k = (0.5, 0, 0)", "distance_to_the_next_valence_band_eV": 0.02}, "ground_state": {"method": "r²SCAN+rVV10", "program": "dft", "energy_above_hull_meV_per_atom": 505, "magnetic_order": "none"}, "notes_on_the_results": {"notes": ["The remaining notes are on the crystal's structure and ground state.", "Its volume ends 7% smaller than in the measured structure from which it began. The calculation leaves out thermal and zero-point expansion."], "on_the_method": {"known_error": "We have no test on crystals of molecules or on bands as narrow as its electrons' and holes', whose masses depend strongly on the functional, and whose real carriers often hop as small polarons."}}, "run_times": {"this_property": ["r²SCAN+rVV10 single point with band energies, 6 runs (44 atoms, 30 k-points): from 7 s (bands at 2 k-points) to 27 s (bands at 320 k-points) on 16 vCPUs (AMD EPYC), summing to 1.7 min.", "BoltzTraP2, band interpolation and Boltzmann transport (44 atoms, 6 bands, 361 irreducible k-points): 6 s on 4 vCPUs (AMD EPYC).", "Together these used 28 vCPU-minutes."]}}